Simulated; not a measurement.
{"formula": "KAmSe4", "space_group": "P4/nbm", "property": "magnetic ground state among collinear orders", "method": {"name": "r²SCAN+rVV10", "program": "dft", "known_error": "On compounds of Ce, Yb and the actinides in our tests, it told rightly whether a magnet has a net moment or is an antiferromagnet in 29 of 41, and gave moments to 30 of 43 that have no magnetic order."}, "notes": ["The moments are spins alone, and a site's is that within a sphere whose radius is about 0.4 of its atom's shortest bond.", "The values with spin–orbit coupling rest on a further run, with no atom moved and the spins started along c. All the others leave it out.", "The polarisation is averaged over about 0.1 eV.", "Nearly all the compounds of Am from which the hull is built are copies of like elements' compounds, so a missing competing phase is likelier than usual.", "A partly filled 5f shell has several states in r²SCAN, and a calculation can end in one that is up to 0.1 eV per atom above the lowest, with another gap and another ranking of the magnetic orders. In our tests against measurement, r²SCAN bound trivalent americium too weakly, by about 0.8 eV for each Am atom, and tetravalent by 0.4. So it can make americium divalent where it really isn't.", "The moments on americium are the spins alone, without the orbital moment. In trivalent americium, the usual kind, the orbital moment cancels the spin, so americium may really have no moment.", "r²SCAN+rVV10 can give a metal moments that are too large, or that the real one lacks, and can choose the wrong order."], "caution": "Some of these results are doubtful; see the notes after them.", "structure": {"origin_choice": 2, "cell": {"a": 6.253, "c": 8.326}, "sites": [["K", "2a", 0.25, 0.25, 0], ["Am", "2b", 0.25, 0.25, 0.5], ["Se", "8m", 0.1149, 0.8851, 0.2832]], "relaxed_in": "r²SCAN+rVV10", "starting_structure": "a calculated one, made by putting other elements into a structure from the Materials Project or the Crystallography Open Database, with its cell estimated from like compounds, by learned potentials and a fit to DFT's volumes"}, "values": {"magnetic_order": "ferromagnetic", "kind_of_order_is_decided_in_this_method": false, "net_moment_μB_per_formula_unit": 6.07, "magnetisation_T": 0.43, "site_moments_μB": {"Am": 6.12, "Se": -0.06}, "spin_polarisation_at_fermi_level_percent": 80, "with_spin_orbit": {"sizes_of_spin_moments_μB": {"Am": 5.87}, "net_spin_moment_μB_per_formula_unit": 5.89}, "without_it_on_the_same_k_points": {"sizes_of_spin_moments_μB": {"Am": 6.11}, "net_spin_moment_μB_per_formula_unit": 6.03}, "list_of_orders": [{"order": "spins opposed in none of the Am–Am pairs at 4.42 Å and all at 8.33 Å", "energy_meV_per_magnetic_atom": 0.0}, {"order": "parallel spins", "energy_meV_per_magnetic_atom": 0}, {"order": "spins opposed in half of the Am–Am pairs at 4.42 Å and all at 8.33 Å", "energy_meV_per_magnetic_atom": 10.5}, {"order": "spins opposed in half of the Am–Am pairs at 4.42 Å and none at 8.33 Å", "energy_meV_per_magnetic_atom": 10.5}, {"order": "spins opposed in all of the Am–Am pairs at 4.42 Å and all at 8.33 Å", "energy_meV_per_magnetic_atom": 28}]}, "ground_state": {"method": "r²SCAN+rVV10", "program": "dft", "energy_above_hull_meV_per_atom": 0}, "notes_on_the_results": {"notes": ["By their coarse meshes of k-points, the list's energies can be several meV off.", "The magnetic order is undecided, since the lowest states are too close to rank with confidence. One of them has opposed spins and no net moment, and the values are for another.", "This is the lowest state found from 13 collinear starts. The list's distances and energies, per Am, are from rougher runs with fewer k-points, on the structure relaxed from parallel spins. With the full k-points, and relaxed only where that promised a gain, the best other state lies within 0.1 meV per Am of it. The list leaves out further states, from +23 up.", "It isn't a half-metal: the minority spin has a gap of 1.26 eV, but the Fermi level lies 0.17 eV below it. r²SCAN puts the filled 5f levels of americium too high and the empty ones too low, which can close a gap, and then makes its magnetic order and spin polarisation unreliable.", "Spin–orbit coupling takes the ground state's density of states at the Fermi level from 0.32 to 0.58 per eV per atom. So large a change may come from a sharp peak, and is then unreliable."]}}